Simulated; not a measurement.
{"formula": "TaCr", "space_group": "P6_3/mmc", "property": "relaxed structure and formation energy", "method": {"name": "r²SCAN", "program": "dft", "known_error": "On magnetic metals in our tests, it missed measured formation enthalpies by 0.08 eV per atom and volumes by 2% on average. Its competing phases and elements may have used any of our builds. Put on one zero, their energies agreed within 0.13 meV per atom in nine of ten, but about one magnetic run in fifty ended in another state."}, "notes": ["A learned potential took the relaxation's first steps, and DFT finished it. No distortion of lower symmetry was looked for, except any that an order of spins or orbitals brings, so the crystal may be unstable against one.", "The values with spin–orbit coupling rest on a further run, with no atom moved and the spins started along c. All the others leave it out.", "The hull is built from a list of measured and predicted phases of these elements, in the same method. Most of those were relaxed by a learned potential and then loosely by DFT, which in a few left the potential's cell as it was.", "In our tests the cohesive energies of 22 transition metals missed by 0.4 eV per atom on average, and a compound carries its elements' errors in proportion.", "The states at the Fermi level are averaged over about 0.1 eV.", "A label such as Ta1 counts that element's sites, in the structure's order.", "The formation energy is relative to bcc Ta and antiferromagnetic bcc Cr.", "r²SCAN puts the magnetic metals Cr, Fe and Co too low in energy beside many of their compounds, so one that has been made can seem unstable, most of all where that element is among its competing phases. In our tests, the formation energies of CoSb, Co₂P, Zr₂Co, HfCo₂, FeGe, FeSi and Cr₃Si lay about 0.1 to 0.2 eV per atom above measured ones, but those of Pt's alloys with Cr or Fe (CrPt₃, FePt, FePt₃ and Fe₃Pt) lay about as far below.", "r²SCAN can give a metal moments that are too large, or that the real one lacks, and can choose the wrong order."], "values": {"formation_energy_eV_per_atom": 0.111, "energy_above_hull_meV_per_atom": 116, "cohesive_energy_eV_per_atom": 5.61, "band_gap_eV": 0.0, "states_at_fermi_level_per_eV_per_atom": 0.63, "unenhanced_sommerfeld_coefficient_mJ_per_K2_per_mol_of_atoms": 1.49, "density_g_per_cm3": 12.82, "volume_Å3_per_atom": 15.09, "magnetic_order": "antiferromagnetic", "kind_of_order_is_decided_in_this_method": true, "net_moment_μB_per_formula_unit": 0.0, "formation_energy_with_spin_orbit_eV_per_atom": 0.103, "band_gap_with_spin_orbit_eV": 0.0, "states_at_fermi_level_with_spin_orbit_per_eV_per_atom": 0.66, "dimensions_of_bonding": 3, "is_polar": false, "nearest_neighbours_Å": {"Cr–Cr": 2.38, "Ta–Cr": 2.58, "Ta–Ta": 2.94}, "neighbours": {"Ta1": "6 Cr at 2.58 Å and 6 Ta at 2.94 Å [icosahedron]", "Ta2": "7 Ta (3 at 2.94, 3 at 3.08 and 1 at 3.11 Å) and 9 Cr (6 at 2.95 and 3 at 2.96 Å)", "Cr": "4 Cr (2 at 2.38 and 2 at 2.63 Å) and 8 Ta (2 at 2.58, 4 at 2.95 and 2 at 2.96 Å) [icosahedron]"}, "lowest_mixture_of_other_formulas": [{"formula": "Ta", "space_group": "P-42_1m", "share_of_atoms": 0.5, "formation_energy_eV_per_atom": -0.01, "lies_below_the_elements_reference": true, "structure_is_from": "the Materials Project"}, {"formula": "Cr", "share_of_atoms": 0.5}], "energy_above_that_mixture_meV_per_atom": 116}, "structure": {"cell": {"a": 5.003, "c": 8.351}, "sites": [["Ta", "2a", 0, 0, 0], ["Ta", "4f", "1/3", "2/3", 0.0636], ["Cr", "6h", 0.825, 0.65, 0.25]], "relaxed_in": "r²SCAN", "before_relaxation": {"source": "a calculated one from the Open Quantum Materials Database", "space_group": "P6_3/mmc", "cell": {"a": 4.998, "c": 8.351}, "sites": [["Ta", "2a", 0, 0, 0], ["Ta", "4f", "1/3", "2/3", 0.0646], ["Cr", "6h", 0.824, 0.648, 0.25]]}}, "notes_on_the_results": {"notes": ["Another structure of this formula, one from OQMD in space group P6_3/mmc too but with its atoms arranged differently, lies 12 meV per atom below the crystal. That structure has a formation energy of 0.099 eV per atom and 15.0 Å³ per atom, and is listed with 24 atoms in its primitive cell. On its own mesh of k-points, that structure's gap is zero in r²SCAN."]}, "run_times": {"relaxation_and_ground_state": ["The learned potential PET-OMat, first guess at the structure, which DFT may not use (12 atoms): 12 s on 4 vCPUs (AMD EPYC).", "r²SCAN single point, 13 runs (12 atoms): from 12 s (294 k-points, light settings) to 57 s (196 k-points, spin-polarised, light settings) on 4 vCPUs (Intel Xeon), summing to 6.7 min.", "r²SCAN single point, 16 runs (spin-polarised): from 13 s (12 atoms, 245 k-points, light settings) to 2.4 min (24 atoms, 120 k-points, light settings) on 16 vCPUs (Intel Xeon), summing to 16 min.", "r²SCAN relaxation, 4 runs: from 14 s (12 atoms, 320 k-points, 7 steps) to 4.0 min (12 atoms, 245 k-points, spin-polarised, 9 steps) on 16 vCPUs (Intel Xeon), summing to 6.4 min.", "r²SCAN single point with band energies (24 atoms, 300 k-points, bands at 116 k-points, spin-polarised): 2.9 min on 16 vCPUs (Intel Xeon).", "r²SCAN single point with density of states (24 atoms, 54 k-points, 432-point k-mesh for the density of states, spin-polarised): 73 s on 16 vCPUs (Intel Xeon).", "r²SCAN+SOC single point with density of states (24 atoms, 54 k-points, 432-point k-mesh for the density of states): 3.9 min on 16 vCPUs (Intel Xeon).", "Together these used 8.5 vCPU-hours."]}}